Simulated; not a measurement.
{"what": "The least recoil energy that knocks Cl off a surface, as in sputtering and in the ion step of plasma atomic layer etching", "surface": "Si₀.₅Ge₀.₅(100)-(2×1), with one H on each dimer atom, then modified (H replaced by Cl: 8 in the cell, or 6.5 per nm²)", "kick": "It's given to the Cl atom, along the outward normal.", "series": "Other records change the material, its ending, the modifier, its coverage, the kicked atoms or the angle.", "method": "Born–Oppenheimer molecular dynamics in plane-wave PAW DFT, with r²SCAN in VASP, a cutoff of 400 eV and no dipole correction. It has a shifted 2×2 mesh, Gaussian smearing of 0.08 eV, whose free energy it follows, and the PAW files Cl, Ge, H and Si.", "search": "The kicked atoms are given one common velocity, and the rest start still, at 0 K. Velocity Verlet moves them on VASP's forces, with no thermostat and a time step that keeps each move under about 0.1 Å. As bonds stretch, the electrons are solved again from spin-polarised starts, and a lower state is taken. A trial near the threshold then goes back to about where that state became the lower. The energy that it still gains is added to the outward motion of the kicked atoms and their ligands. A trial ends once the leading atom has turned back, or has come clear, with whatever it carries, by 2.5 Å more than the covalent radii's sum and at least 4 Å, or by 0.8 Å less once it's over the whole slab and pulled by under 0.2 eV/Å. One that does neither in 1.6 ps or 700 steps, or that nears the slab's next image, counts as not leaving. One that is clear counts as leaving if it has energy to spare. That is its kinetic energy along the normal, less the binding that remains and the numerical drift of the total energy, of which a hot molecule, or one with atoms that weren't kicked, is charged only its rise's share. The binding comes from the slab and the fragment calculated apart, each neutral and as it stands. Kicks are tried until one that takes it off and one that doesn't lie within 6%. That assumes that a stronger kick never does less, which can fail where the atom runs into others or can take them with it. Where that seemed likely, a weaker kick was tried too.", "limits": "This is one site and one direction, and counts only the first flight. What leaves is taken to be neutral, and the electrons stay in their lowest state that was found. Their total spin is free to change, which a real flight may be too quick for, and would then cost more. There are no vibrations, which would spread the threshold, and no spin–orbit coupling, which would lower it for a heavy open-shell atom. It isn't the ion energy at which sputtering begins, since an ion passes on only part of its energy, and that has to be turned outwards.", "check_against_measurements": "Three thresholds in r²SCAN were checked against electron-beam damage. A threshold's largest part is the energy to free an atom, which was checked by 24 elements' cohesive energies, without zero-point or spin–orbit terms. In r²SCAN those are a mean of 0.36 eV (6%) off, and the differences between elements 0.51 eV (25%), of which 94% have the right sign. The three thresholds meet the marks that were set beforehand, and those differences miss theirs, of 20%. Neither check has a surface of this sort, so it's unchecked.", "slab": "Cl₈Ge₂₈H₁₆Si₂₈, over 122 Å². The slab was cut from the bulk crystal, with 7 atomic layers and an H-capped back. The lowest 2 layers and their H are held. Of the surface before its modification: The alloy is one random arrangement, with each layer half Ge and every dimer Si–Ge, whereas Ge gathers at a real face. The modified layer is the lowest, in r²SCAN+rVV10 in our DFT code, of those that learned potentials proposed after 7,643 trial structures. A plasma leaves a layer that is less ordered, and often thicker. Its lattice is r²SCAN+rVV10's, from our DFT code. Its free atoms were relaxed in r²SCAN in VASP, to a largest force of 0.04 eV/Å.", "threshold_in_r²SCAN": {"eV": 3.94, "between_eV": [3.805, 4.014], "found": "where the spare energy vanishes, by interpolation", "the_Cl_leaves_just_above_it_as": "Cl", "ratio_to_the_frozen_removal_energy": 1.11}, "the_kicked_atoms": {"about": "In r²SCAN, before the kick. Bonds are judged by distance, up to 1.25 times the covalent radii's sum, but none is counted between a compound's cations, and only one for an H on a non-metal. Bader's charges scatter by about 0.1 e between like atoms, and divide a bond between the host's own atoms unreliably.", "kicked_mass_Da": 35.5, "depth_of_the_Cl_under_the_highest_atom_Å": 0.0, "bonds_to_the_rest_Å": {"Cl–Ge": [2.17]}, "Bader_charges_e": {"the_kicked_Cl": -0.51, "mean_of_the_atoms_that_hold_it": {"Ge": 0.4}}, "the_slab's_gap_on_these_k_points_eV": 1.5}, "frozen_removal_energy": {"about": "The energy to take the kicked atoms far away with every atom frozen, theirs and the slab's, as single points on the r²SCAN structure. The slab and the free atoms are each neutral, and each the lowest that a few starting spins led to. The other methods start from r²SCAN's electronic states, and only rVV10 has long-range dispersion. Nothing relaxes, so it's more than a desorption energy.", "eV": {"r²SCAN": 3.55, "r²SCAN+rVV10": 3.67, "PBEsol": 3.8, "RPBE": 3.27, "HSE06": 3.54}, "the_methods": "agree that it costs energy", "spread_eV": 0.53, "spread_%_of_r²SCAN's": 15.0, "moments_in_r²SCAN_μB": {"free Cl": 1, "the slab that is left": 1.0}}, "trials_in_r²SCAN": [{"kick_eV": 3.805, "outcome": "Cl comes clear, but would fall back", "after_fs": 145, "steps_calculated": 45, "highest_rise_Å": 2.82, "kinetic_energy_along_the_normal_eV": 0.11, "binding_that_remains_eV": 0.26, "spare_eV": -0.17, "gained_by_changes_of_spin_state_eV": 0.03, "drift_of_the_total_energy_%_of_the_kick": 0.6}, {"kick_eV": 4.014, "outcome": "Cl leaves", "after_fs": 110, "steps_calculated": 37, "highest_rise_Å": 2.76, "kinetic_energy_along_the_normal_eV": 0.39, "binding_that_remains_eV": 0.26, "spare_eV": 0.1, "gained_by_changes_of_spin_state_eV": 0.02, "drift_of_the_total_energy_%_of_the_kick": 0.7}, {"kick_eV": 5.276, "outcome": "Cl leaves", "after_fs": 70, "steps_calculated": 31, "highest_rise_Å": 2.73, "kinetic_energy_along_the_normal_eV": 1.79, "binding_that_remains_eV": 0.25, "spare_eV": 1.51, "gained_by_changes_of_spin_state_eV": 0.04, "drift_of_the_total_energy_%_of_the_kick": 0.6}], "the_slowest_flight_that_left": {"about": "In r²SCAN, after the kick of 4.014 eV. The rise, the kinetic energy and the pull are along the normal, for the centre of mass of the kicked atoms with any ligands that hung on them, less any that have broken away. Their moment is that within the PAW spheres, which hold only part of it.", "columns": ["fs", "rise_Å", "kinetic_energy_eV", "the_cell's_potential_energy_eV", "pull_back_eV_per_Å", "moment_μB"], "rows": [[13.19, 0.58, 3.0, 0.99, 2.34, 0.0], [25.17, 1.02, 2.04, 1.86, 1.98, 0.0], [43.24, 1.55, 1.15, 2.66, 1.44, 0.0], [66.26, 2.05, 0.68, 3.14, 0.68, 0.44], [94.08, 2.53, 0.45, 3.39, 0.32, 0.5]], "hardest_pull_eV_per_Å": 2.34, "at_a_rise_of_Å": 0.58, "as_Cl_comes_clear": {"angle_from_the_normal_deg": 20, "kinetic_energy_of_its_sideways_motion_eV": 0.05, "kinetic_energy_of_the_slab_eV": 0.15, "largest_move_of_an_atom_of_the_slab_Å": 0.41}}, "least_energy_of_a_particle_that_could_give_the_kick": {"about": "By the kinematics of one elastic head-on collision, from the r²SCAN threshold. They hold only for one direct hit from behind the atom, as by an electron that has crossed a thin foil, and aren't thresholds for a plasma's ions.", "an_ion_eV": {"He": 10.8, "Ne": 4.26, "Ar": 3.95, "Kr": 4.71, "Xe": 5.88}, "an_electron_keV": 60.1}, "tests_of_the_method": {"The frozen removal energy in r²SCAN on a Γ-centred 3×3 mesh": {"eV": 3.55, "difference_eV": 0.0, "difference_%": 0.0}}, "structure": {"about": "In Å, with atoms counted from 0.", "cell": [[11.067, 0.0, 0.0], [0.0, 11.067, 0.0], [0.0, 0.0, 25.2]], "symbols": ["Si", "Si", "Ge", "Si", "Ge", "Si", "Ge", "Ge", "Ge", "Si", "Ge", "Si", "Si", "Si", "Ge", "Ge", "H", "H", "H", "H", "H", "H", "H", "H", "H", "H", "H", "H", "H", "H", "H", "H", "Si", "Ge", "Ge", "Si", "Ge", "Si", "Si", "Ge", "Si", "Ge", "Si", "Ge", "Si", "Ge", "Ge", "Si", "Ge", "Si", "Si", "Ge", "Si", "Ge", "Ge", "Si", "Ge", "Si", "Si", "Ge", "Ge", "Ge", "Si", "Si", "Si", "Ge", "Si", "Ge", "Si", "Ge", "Si", "Ge", "Cl", "Cl", "Cl", "Cl", "Cl", "Cl", "Cl", "Cl"], "positions": [[8.3, 5.533, 2.959], [0.0, 8.3, 2.959], [8.3, 0.0, 2.959], [0.0, 2.767, 2.959], [2.767, 5.533, 2.959], [5.533, 8.3, 2.959], [2.767, 0.0, 2.959], [5.533, 2.767, 2.959], [9.683, 4.15, 4.343], [1.383, 6.917, 4.343], [9.683, 9.683, 4.343], [1.383, 1.383, 4.343], [4.15, 4.15, 4.343], [6.917, 6.917, 4.343], [4.15, 9.683, 4.343], [6.917, 1.383, 4.343], [7.483, 4.721, 2.046], [9.133, 6.326, 2.044], [0.831, 9.102, 2.049], [10.237, 7.505, 2.044], [7.467, 10.225, 2.018], [9.121, 0.841, 2.006], [10.257, 1.954, 2.036], [0.807, 3.582, 2.037], [3.584, 6.371, 2.0], [1.93, 4.685, 2.029], [6.342, 9.119, 2.042], [4.724, 7.488, 2.036], [1.928, 10.234, 2.017], [3.598, 0.842, 2.015], [6.372, 3.599, 2.017], [4.704, 1.916, 2.021], [0.049, 5.514, 5.702], [2.754, 8.28, 5.74], [11.068, 0.044, 5.762], [2.724, 2.806, 5.672], [5.537, 5.532, 5.722], [8.257, 8.301, 5.685], [5.546, 11.048, 5.714], [8.332, 2.742, 5.786], [1.366, 4.126, 7.124], [4.165, 6.923, 7.214], [1.403, 9.704, 7.064], [4.115, 1.384, 6.991], [6.939, 4.165, 7.066], [9.66, 6.899, 6.989], [6.904, 9.665, 7.162], [9.716, 1.4, 7.222], [2.73, 5.492, 8.593], [5.539, 8.307, 8.636], [2.77, 11.056, 8.38], [5.537, 2.775, 8.371], [8.279, 5.542, 8.376], [11.055, 8.322, 8.367], [8.338, 11.059, 8.619], [0.036, 2.765, 8.567], [4.219, 4.099, 9.938], [6.971, 6.846, 9.85], [4.104, 9.769, 9.849], [6.833, 1.415, 9.929], [9.654, 4.229, 9.861], [1.297, 6.965, 9.919], [9.775, 9.627, 9.9], [1.435, 1.296, 9.827], [6.04, 5.097, 11.127], [8.818, 7.776, 11.09], [5.014, 0.444, 11.132], [7.761, 3.327, 11.129], [10.553, 6.033, 11.149], [2.247, 8.88, 11.093], [0.481, 10.61, 11.081], [3.27, 2.182, 11.116], [11.022, 5.526, 13.071], [8.282, 2.843, 13.177], [11.051, 11.139, 12.995], [2.715, 2.689, 13.15], [8.264, 8.316, 13.116], [2.756, 8.388, 13.144], [5.505, -0.071, 13.047], [5.555, 5.628, 13.041]], "held_atoms": [0, 1, 2, 3, 4, 5, 6, 7, 8, 9, 10, 11, 12, 13, 14, 15, 16, 17, 18, 19, 20, 21, 22, 23, 24, 25, 26, 27, 28, 29, 30, 31], "kicked_atoms": [73], "direction_of_the_kick": [0, 0, 1], "moves_of_over_0.2_Å_by_the_end_of_the_trial_at_4.014_eV": {"Ge 67": [0.06, -0.07, 0.4], "Cl 73": [-0.34, 0.31, 2.76]}}, "run_times": ["r²SCAN relaxation in VASP (80 atoms): 435 s on 32 vCPUs (AMD EPYC).", "single point in VASP (r²SCAN), 7 runs (79 to 80 atoms): 62 to 361 s each on 32 vCPUs (AMD EPYC).", "single points of a free atom or molecule in VASP, in several spin states (r²SCAN) (1 atoms): 31 s on 16 vCPUs (AMD EPYC).", "a leg of a r²SCAN trajectory in VASP, 4 runs (80 atoms): 732 to 4,508 s each on 32 vCPUs (AMD EPYC).", "single points in VASP (r²SCAN, r²SCAN+rVV10, PBEsol, RPBE), 2 runs (79 to 80 atoms): 134 to 263 s each on 32 vCPUs (AMD EPYC, Intel Xeon).", "single points of a free atom or molecule in VASP, in several spin states (r²SCAN, r²SCAN+rVV10, PBEsol, RPBE) (1 atoms): 41 s on 16 vCPUs (AMD EPYC).", "r²SCAN single point in VASP, with Bader's charges by critic2 (80 atoms): 183 s on 32 vCPUs (AMD EPYC).", "single points in VASP (r²SCAN, HSE06), 2 runs (79 to 80 atoms): 937 to 2,062 s each on 32 vCPUs (AMD EPYC, Intel Xeon).", "single points of a free atom or molecule in VASP, in several spin states (r²SCAN, HSE06) (1 atoms): 42 s on 16 vCPUs (Intel Xeon)."]}